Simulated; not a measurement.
{"title": "Selective deposition: MoO₂Cl₂ [dichlorodioxomolybdenum] on a layer of the inhibitor aniline on wurtzite CoO(0001) with 5.7 bridging OH per nm² (a model of cobalt's native oxide)", "layer": {"each_molecule_binds_by": "aniline + OH* → C₆H₆N* + H₂O", "molecules_in_the_full_cell": 5, "molecules_per_nm2": 3.6, "note": "The layer is taken as given here, whether or not it would form and last at a process's temperature."}, "notation": "A star marks what is bound to the surface, and an inhibitor's group is written as its formula in square brackets.", "series": [{"series": "Selective deposition: MoO₂Cl₂ [dichlorodioxomolybdenum] on a layer of aniline on each surface", "what_changes": "the surface"}, {"series": "Selective deposition: each precursor on a layer of aniline on wurtzite CoO(0001) with 5.7 bridging OH per nm² (a model of cobalt's native oxide)", "what_changes": "the precursor"}, {"series": "Selective deposition: MoO₂Cl₂ [dichlorodioxomolybdenum] on a layer of each inhibitor on wurtzite CoO(0001) with 5.7 bridging OH per nm² (a model of cobalt's native oxide)", "what_changes": "the inhibitor"}], "method": {"slab": "The slab was cut from the bulk crystal, with 3 bilayers, an OH across each pair of top Co, and H on half of its back's O, so that every Co is Co(II) with four bonds. The whole slab was relaxed, and its lowest bilayer then held. An anneal with a learned potential moved half of the OH to other pairs, which r²SCAN+rVV10 found lower. Its moments are opposed, in the lowest collinear order that a search found, and its lattice is kept hexagonal. Learned potentials proposed the layer's packing. For this record DFT relaxed all but the 40 held atoms of the slab's 175 (Co₄₈C₃₀H₄₁N₅O₅₁), in a periodic cell of 12.74 by 12.74 Å at 120° (1.40 nm²) that is 27.5 Å high. Those atoms and that height are the full layer's.", "dft": "Plane-wave PAW DFT, with a cutoff of 540 eV (around which the plane waves fade out), the Γ point alone, Gaussian smearing of 0.01 eV and a dipole correction. Each gas is one molecule in a box, at the same cutoff. Structures were converged on r²SCAN+rVV10's own forces, to 0.05 eV/Å, or at worst 0.1, unless a doubt says otherwise, by our optimiser, in which a learned potential only chooses the next point. Each energy is then a single point with a search for lower electronic states, magnetic ones included. That search keeps the slab's magnetic order. The values in HSE06-D3(BJ), optB88-vdW and rev-vdW-DF2 are such single points on r²SCAN+rVV10's structures, and not those methods' own minima or saddles.", "search": "The structures were proposed by the potential PET-MAD (PET-MAD-S 1.6, learned from r²SCAN without spin), with D3(BJ) added. For binding, the whole precursor was dropped on the layer from up to 32 starts, and the lowest were briefly annealed with the layer. A reaction's own start counts as bound too, unless the potential's way in to it has a hump that would hinder it. A lower start behind such a hump is noted, or listed as a reaction if it binds by over 1.8 eV. Each search's energies count from the lowest, in DFT, of a few forms of the layer alone, among them any lower one that it had itself made. These reactions were searched, unless a note says otherwise: the sort that is fastest on the clean face and up to two others, at the roomiest places that the layer leaves, and the likeliest of a few sorts of attack on the inhibitor. For each, the precursor was lowered into the layer from up to 32 starts, held with its bonds half made, and annealed. The lowest structures were climbed to saddles, or scanned along those bonds. Where the top was low, the precursor was also drawn back out by stages, to look for a higher point on its way in. DFT then converged the best path's top and its products, but didn't follow the path between them. A saddle has a negative curvature in DFT along the reacting bonds, and may have soft unstable motions besides. Where none was reached, the top is a structure that springs held, without the springs' energy, which can lie above or below the true saddle. Where the way in has a top too, the values are for the one whose free energy at 500 K is estimated to be higher, and each rate takes whichever is higher by its own method and temperature. A second learned potential also annealed some of the best structures, and its structure is used where DFT found that clearly lower. A lower pose or path, or another reaction altogether, may exist.", "warnings": "The optimiser's points go through the program's interface for dynamics, which can warn of a trajectory's energy whenever the search jumps to an unrelated structure. A real change of electronic state at a given structure shows against its single point, and is then listed as a doubt.", "states": "All of these are r²SCAN+rVV10's, unless a key names another method. An atom's number is its place in the cell, and a bonded neighbour is any atom within about 1.3 times the sum of the covalent radii, which at a saddle can be a mere contact. Energies count from the surface before the step, with any arriving gas far away. Atoms' moments are Hirshfeld's. A slab's gap and edges are those of the whole thin slab at its k-points, surface states and underside included, so they aren't the material's own. The dipole is the whole cell's, and is positive where its positive end is on top. The room above a site is the mean distance to the inhibitors' nearest heavy atom from points 1.5, 3 and 4.5 Å above it, each counted up to 6 Å. Positions are those of the precursor and the atoms that hold it, with the vacuum along +z.", "rates": "Rates are by transition-state theory, from each named method's energies on r²SCAN+rVV10's structures, with a value for each temperature. The spread is the range of the methods' logarithms. rev-vdW-DF2 and optB88-vdW are close kin, so their agreement shows little. Gases are ideal, with their translation, rigid rotation, symmetry number and spin. Calculated vibrations are r²SCAN+rVV10's harmonic ones, of the whole molecule and of the surface's light atoms that it engages. A small imaginary one counts as real, and any under 50 cm⁻¹ is raised to that. Vibrations from the clean face are r²SCAN+rVV10's harmonic ones for the same sort of state without the inhibitor, so they leave out any entropy that crowding takes. Estimated vibrations come from a rule of ours, which turns a gas's rigid motions into soft vibrations and is fitted to calculated ones, so their prefactors are only typical ones. On 919 calculated states, most of them outside that fit, it misses the free energy's thermal part by 12% on average (about 13-fold in a rate at 280 °C), and by far more with bulky ligands, so it's shifted to match a like calculated state where there is one. Every site is taken to cover 0.2 nm², to match the calculated one, to ignore its neighbours and to trap each molecule that strikes it while it's empty. Desorption follows from that by detailed balance. “At once” marks a constant over kT/h, about 10¹³ s⁻¹, where this theory fails and no spread is given. A reaction's rate is how fast an unreacted site is converted for good, if that were its only reaction. A product can fall back until its by-product leaves, or until a further step uses it up, which is assumed to take a second. Only the time that a site spends unreacted is counted, so a rate can exceed that step's. The rate includes the wait for a molecule, so it can't exceed the collisions, and methods that all reach that limit may still differ on the barrier. Tunnelling, other conformers and a weakly bound molecule's free gliding are left out, so the spread isn't the whole error. These are single steps on an ideal face, and not rates of growth."}, "known_errors": ["This method's transition states missed our check against measurements: r²SCAN+rVV10 put 18 of 19, mostly of small molecules on silicon and metals, lower against the gas than experiments do, and was off by 0.38 eV on average (76% of their mean size, or 3.7 decades in a rate at 250 °C), and rev-vdW-DF2 by 0.30 eV (59%). A second check judged r²SCAN+rVV10's mean errors by pass marks that we fixed beforehand. Its measurements are mostly of small molecules, and its desorptions mostly of weakly bound ones, near 200 K. The 55 free-energy barriers to desorption from metals were 22% off, mostly too high, which passes, but is no better than guessing one value for all (rev-vdW-DF2 was 30% off, mostly too low, and misses). Without Au and Ag r²SCAN+rVV10's error is 32%, which would miss. The 31 on bare oxides and graphite were 18% off, which passes (rev-vdW-DF2 was 29% off, and misses). The 20 prefactors of desorption were 1.5 decades off, mostly too high, which only just passes, but is no better than guessing one value for all. The 16 free-energy barriers to a first reaction on metals were 26% off, mostly too low, which misses (rev-vdW-DF2 was 26% off, mostly too low, and misses). The 14 free-energy barriers to a layer's decomposition on metals were 51% off, mostly too high, which misses, and is no better than guessing one value for all (rev-vdW-DF2 was 50% off, and misses). The worst was four times too high, in a perfect layer that left its fragments no free site, and 3 more layers gave no value. The 10 chances that a precursor reacts at a collision were 4.2 decades off, too high in 8, which misses, and is no better than guessing one value for all (rev-vdW-DF2 was 4.0 decades off, too high in 8, and misses). About half of those references are our estimates from the dose that saturates a face, whereas the calculation is for its best site. The 12 chances that H₂ or CH₄ reacts at a collision with a metal were 1.6 decades off, too high in 12, which passes (rev-vdW-DF2 was 1.0 decades off, too high in 10, and passes). The 43 full layers' densities were 27% off, which misses. On metals the outcome was right for 42 of 43 molecules that react on heating, and 18 of 27 that leave whole, which misses. Another 5 of its slowest cases hadn't ended. No rate was checked for a precursor of Mo, Ru or Hf, on a native oxide, or for any precursor on a layer.", "The layer is one packing in a small periodic cell, on an ideal slab, and a missing molecule repeats in every cell. A real layer has a range of gaps, and boundaries and dirt, and can spread aside to make room. A co-reactant can also change it, as by hydrolysing a silane's remaining ligands. So these numbers don't say whether a real film grows. No barrier in a layer has been checked against a measurement.", "Forty cases on layers were searched again, from another seed and with twice the effort. In r²SCAN+rVV10, 76 bound states moved by 0.06 eV on average (5% of the binding), and three were lower by 0.2 to 0.9 eV. 126 reactions' tops moved by 0.15 eV (13% of their mean distance from the gas's level): 12 were lower by 0.2 to 1.3 eV, and 14 higher by 0.2 to 1.0. So the fastest rate at 250 °C moved over a hundredfold on 17 of 75 faces. Both searches share their potentials and their rules for sites, and can miss the same path.", "Outside the rates, energies are electronic ones, extrapolated to no smearing, with no zero-point, thermal or entropy terms and no spin–orbit coupling. They hold for this slab and coverage, and the slab's size wasn't varied for this case.", "These are calculated steps on ideal slabs, and no forecast of whether or where a film grows, even where the methods agree. A rule that we built on such steps called 22 of 50 published cases of selective deposition rightly (44%), where always saying “no selectivity” gets 25.", "On the cobalt oxide, rev-vdW-DF2 and optB88-vdW nearly close the slab's gap (to 0.1 and 0.2 eV, against 0.9 in r²SCAN+rVV10 and 2.6 in HSE06-D3(BJ)), so their values there deserve less trust. For two layers' loss by heat they put the products 0.4 to 1.1 eV (18 to 36%) below r²SCAN+rVV10's, where HSE06-D3(BJ) put them 0.3 eV above."], "doubts": ["A real native oxide is disordered, has the metal beneath it, and is closer to Co(OH)₂ and rock-salt CoO, whose Co has six bonds. Wurtzite stands in for those because a rock-salt slab had several orbital states within about 0.1 eV, between which repeated runs differed. No Hubbard U is applied to Co."], "on_the_full_layer": {"doubts": ["Some of these results are doubtful; see the notes after them."], "the_layer_alone": {"room_above_the_roomiest_site_Å": 2.6, "moments_muB": {"cell": 0.0, "Co96": -2.6, "Co88": 2.56, "Co84": -2.54, "Co93": 2.54}, "gap_eV": {"r²SCAN+rVV10": 0.93, "HSE06-D3(BJ)": 2.01}, "band_edges_from_the_vacuum_eV": {"r²SCAN+rVV10": {"highest_filled": -4.07, "lowest_empty": -3.14}, "HSE06-D3(BJ)": {"highest_filled": -4.6, "lowest_empty": -2.58}}, "dipole_e_Å": -0.66}, "binding": {"value": {"quantity": "adsorption energy of the whole precursor, which is negative where it binds", "eV": {"r²SCAN+rVV10": -1.95, "HSE06-D3(BJ)": -1.93, "optB88-vdW": -2.09, "rev-vdW-DF2": -1.87}, "agreement": "The slab's 4 methods with dispersion agree on the sign, and span 0.22 eV, or 11% of r²SCAN+rVV10's value."}, "held_by": "bonding of its Mo to the face's O, bonding of its O to the face's Co, hydrogen bonding of its Cl to the face's H and hydrogen bonding of its O to an inhibitor's H", "shortest_distances_Å": {"its Mo to the face's O": 2.04, "its O to the face's Co": 1.9}, "height_of_its_Mo_above_the_undisturbed_layer's_highest_heavy_atom_Å": -2.5, "bader_charge_of_the_bound_molecule_e": -0.31, "changes_among_the_surface's_own_bonds": "Co88–N137 and Co95–N111 formed, and Co95–O107 and Co96–O109 parted"}, "reactions": [{"sort": "scission of its Mo–Cl bond", "equation": "MoO₂Cl₂ → MoO₂Cl* + Cl*"}, {"sort": "exchange of its Cl with the face's O–H", "equation": "O–H* + MoO₂Cl₂ → O–MoO₂Cl* + HCl"}, {"sort": "an attack at the inhibitor's own N–H", "equation": "[C₆H₅N]H* + MoO₂Cl₂ → [C₆H₅N]MoOCl₂(OH)*", "outcome": "DFT converged a saddle. On the way in between the inhibitors, the potential found no hump that lay above both its own top of the reaction and a level 1.1 eV under the gas.", "doubts": ["Some of these results are doubtful; see the notes after them."], "values": [{"quantity": "energy of the saddle, from the layer and the gas apart", "eV": {"r²SCAN+rVV10": 0.06, "HSE06-D3(BJ)": 0.53, "optB88-vdW": 0.32, "rev-vdW-DF2": 0.53}, "agreement": "The slab's 4 methods with dispersion agree on the sign, and span 0.47 eV, about a value near zero."}, {"quantity": "barrier, from the bound precursor to the saddle", "eV": {"r²SCAN+rVV10": 2.01, "HSE06-D3(BJ)": 2.47, "optB88-vdW": 2.42, "rev-vdW-DF2": 2.4}, "agreement": "The slab's 4 methods with dispersion span 0.46 eV, or 23% of r²SCAN+rVV10's value."}, {"quantity": "reaction energy with all the products on the surface, from the layer and the gas apart", "eV": {"r²SCAN+rVV10": -1.43, "HSE06-D3(BJ)": -1.61, "optB88-vdW": -1.23, "rev-vdW-DF2": -1.0}, "agreement": "The slab's 4 methods with dispersion agree on the sign, and span 0.61 eV, or 43% of r²SCAN+rVV10's value."}], "notes": ["HSE06-D3(BJ)'s values are less sure, since the program warned of the reaction's top (dispersion reference change)."], "states": [{"state": "the reaction's top", "energy_eV": 0.06, "lengths_Å": {"H170–O177": 1.14, "Mo176–N163": 1.98, "N163–H170": 1.4}, "height_of_its_Mo_above_the_undisturbed_layer's_highest_heavy_atom_Å": -2.8, "other_changes_among_the_surface's_own_bonds": "Co88–N137 formed", "bonded_neighbours_Å": {"N163": "C164 1.41, Mo176 1.98, Co81 2.28", "H170": "O177 1.14, Mo176 2.10", "Mo176": "O178 1.73, O177 2.05, N163 1.98, H170 2.10, Cl179 2.31, Cl180 2.43", "O177": "H170 1.14, Mo176 2.05, Co96 2.18"}, "bader_charges_e": {"N163": -1.32, "H170": 0.55, "Mo176": 2.21, "O177": -1.24}, "moments_muB": {"cell": -2.0, "Co96": -2.65, "Co88": 2.59, "Co84": -2.57, "Co89": -2.56}, "gap_eV": {"r²SCAN+rVV10": 0.09, "HSE06-D3(BJ)": 0.46}, "dipole_e_Å": -1.03}, {"state": "the products on the surface", "energy_eV": -1.43, "lengths_Å": {"H170–O177": 0.98, "Mo176–N163": 1.73, "N163–H170": 2.76}, "height_of_its_Mo_above_the_undisturbed_layer's_highest_heavy_atom_Å": -2.5, "other_changes_among_the_surface's_own_bonds": "Co88–N137 formed, and Co88–O105 parted", "bonded_neighbours_Å": {"N163": "C164 1.37, Mo176 1.73", "H170": "O177 0.98", "Mo176": "N163 1.73, O178 1.75, O177 2.08, Cl179 2.33, Cl180 2.40", "O177": "H170 0.98, Mo176 2.08, Co81 2.14"}, "bader_charges_e": {"N163": -1.14, "H170": 0.61, "Mo176": 2.4, "O177": -1.25}, "moments_muB": {"cell": 0.0, "Co96": -2.63, "Co93": 2.6, "Co95": 2.55, "Co85": -2.53}, "gap_eV": {"r²SCAN+rVV10": 0.49, "HSE06-D3(BJ)": 1.54}, "dipole_e_Å": -0.84}], "notes_on_the_results": {"doubts": ["Its saddle wasn't followed down to the reactants and the products.", "In r²SCAN+rVV10 the precursor's Mo has a moment of 0.8 in the reaction's top, against 0.0 in the gas, and the cell's gap has closed. So it has probably traded an electron with the face, which semilocal functionals make too easy.", "Bonds that the equation doesn't show have changed in the products on the surface (Co81–N163 parted), and its energy includes that."]}}], "rates": {"celsius": [250, 400, 550], "gas_pressure_Pa": 10, "log10_collisions_with_a_site_per_second": [4.2, 4.2, 4.1], "the_whole_molecule": {"vibrations": "estimated", "entropy_of_adsorption_J_per_mol_K_at_400_C_and_1_bar": -190, "desorption": {"log10_prefactor_per_second_at_400_C": 17.9, "arrhenius_activation_energy_eV_at_400_C": {"r²SCAN+rVV10": 1.92, "rev-vdW-DF2": 1.83, "optB88-vdW": 2.06, "HSE06-D3(BJ)": 1.9}, "log10_rate_constant_per_second": {"r²SCAN+rVV10": [-0.6, 3.5, 6.1], "rev-vdW-DF2": [0.2, 4.2, 6.7], "optB88-vdW": [-2.0, 2.5, 5.3], "HSE06-D3(BJ)": [-0.4, 3.7, 6.3], "spread": [2.2, 1.7, 1.4]}}, "log10_share_of_sites_taken_if_it_did_not_react": {"r²SCAN+rVV10": [0.0, -0.1, -2.0], "rev-vdW-DF2": [0.0, -0.3, -2.6], "optB88-vdW": [0.0, 0.0, -1.2], "HSE06-D3(BJ)": [0.0, -0.1, -2.1], "spread": [0.0, 0.3, 1.4]}}, "reactions": [{"equation": "MoO₂Cl₂ → MoO₂Cl* + Cl*"}, {"equation": "O–H* + MoO₂Cl₂ → O–MoO₂Cl* + HCl"}, {"equation": "[C₆H₅N]H* + MoO₂Cl₂ → [C₆H₅N]MoOCl₂(OH)*, where the inhibitor's group is in square brackets", "note": "By r²SCAN+rVV10 at 400 °C its product mostly falls back, so its rate rests on the assumed further step, and would be higher if that is quicker.", "vibrations": "estimated", "over_its_transition_state_from_the_bound_molecule": {"log10_prefactor_per_second_at_400_C": 13.7, "log10_rate_constant_per_second": {"r²SCAN+rVV10": [-5.7, -1.4, 1.3], "rev-vdW-DF2": [-9.4, -4.3, -1.0], "optB88-vdW": [-9.6, -4.4, -1.1], "HSE06-D3(BJ)": [-10.1, -4.8, -1.4], "spread": [4.4, 3.4, 2.7]}}, "log10_rate_per_site_per_second_if_it_were_the_only_reaction": {"r²SCAN+rVV10": [-5.8, -3.8, -4.9], "rev-vdW-DF2": [-9.5, -6.6, -7.5], "optB88-vdW": [-9.6, -6.3, -6.1], "HSE06-D3(BJ)": [-10.1, -4.9, -4.0], "spread": [4.3, 2.8, 3.5]}}]}, "notes_on_the_results": {"doubts": ["D3's coefficients for Mo switch near these structures, by a step of about 0.15 eV for each such atom, so HSE06-D3(BJ)'s values are less sure."]}}, "on_the_layer_with_one_molecule_missing": {"the_layer_alone": {"room_above_the_roomiest_site_Å": 3.1, "moments_muB": {"cell": 0.0, "Co96": -2.64, "Co84": -2.58, "Co88": 2.56, "Co93": 2.55}, "gap_eV": {"r²SCAN+rVV10": 0.94, "HSE06-D3(BJ)": 2.37}, "band_edges_from_the_vacuum_eV": {"r²SCAN+rVV10": {"highest_filled": -3.89, "lowest_empty": -2.95}, "HSE06-D3(BJ)": {"highest_filled": -4.7, "lowest_empty": -2.33}}, "dipole_e_Å": -0.5}, "binding": {"origin": "It was proposed on the full layer, and DFT began from that layer's structures less the missing molecule, since the search here had found nothing as low.", "value": {"quantity": "adsorption energy of the whole precursor, which is negative where it binds", "eV": {"r²SCAN+rVV10": -2.24, "HSE06-D3(BJ)": -2.17, "optB88-vdW": -2.19, "rev-vdW-DF2": -2.0}, "agreement": "The slab's 4 methods with dispersion agree on the sign, and span 0.24 eV, or 11% of r²SCAN+rVV10's value."}, "held_by": "bonding of its Mo to the face's O, bonding of its O to the face's Co and hydrogen bonding of its Cl to the face's H", "shortest_distances_Å": {"its O to the face's Co": 2.03, "its Mo to the face's O": 2.03}, "height_of_its_Mo_above_the_undisturbed_layer's_highest_heavy_atom_Å": -2.4, "bader_charge_of_the_bound_molecule_e": -0.39, "changes_among_the_surface's_own_bonds": "Co88–N139 and Co95–N113 formed, and Co95–O109 and Co96–O111 parted"}, "reactions": [{"sort": "scission of its Mo–Cl bond", "equation": "MoO₂Cl₂ → MoO₂Cl* + Cl*"}, {"sort": "exchange of its Cl with the face's O–H", "equation": "O–H* + MoO₂Cl₂ → O–MoO₂Cl* + HCl"}, {"sort": "an attack at the N that anchors the inhibitor, with a ligand going to the face's Co", "equation": "[C₆H₆N]* + MoO₂Cl₂ → Cl* + [C₆H₆N]MoO₂Cl", "outcome": "DFT converged a saddle. On the way in between the inhibitors, the potential found no hump that lay above both its own top of the reaction and a level 1.1 eV under the gas.", "doubts": ["Some of these results are doubtful; see the notes after them."], "values": [{"quantity": "energy of the saddle, from the layer and the gas apart", "eV": {"r²SCAN+rVV10": -1.77, "HSE06-D3(BJ)": -1.58, "optB88-vdW": -1.69, "rev-vdW-DF2": -1.42}, "agreement": "The slab's 4 methods with dispersion agree on the sign, and span 0.35 eV, or 20% of r²SCAN+rVV10's value."}, {"quantity": "barrier, from the bound precursor to the saddle", "eV": {"r²SCAN+rVV10": 0.47, "HSE06-D3(BJ)": 0.59, "optB88-vdW": 0.5, "rev-vdW-DF2": 0.58}, "agreement": "The slab's 4 methods with dispersion span 0.12 eV, or 26% of r²SCAN+rVV10's value."}, {"quantity": "reaction energy with all the products on the surface, from the layer and the gas apart", "eV": {"r²SCAN+rVV10": -2.17, "HSE06-D3(BJ)": -1.91, "optB88-vdW": -1.9, "rev-vdW-DF2": -1.65}, "agreement": "The slab's 4 methods with dispersion agree on the sign, and span 0.52 eV, or 24% of r²SCAN+rVV10's value."}, {"quantity": "reaction energy with its last product in the gas, from the layer and the gas apart", "eV": {"r²SCAN+rVV10": -0.68, "HSE06-D3(BJ)": -0.89, "optB88-vdW": -0.43, "rev-vdW-DF2": -0.54}, "agreement": "The slab's 4 methods with dispersion agree on the sign, and span 0.46 eV, or 68% of r²SCAN+rVV10's value."}], "notes": ["HSE06-D3(BJ)'s values are less sure, since the program warned of the reaction's top (dispersion reference change)."], "states": [{"state": "the reaction's top", "energy_eV": -1.77, "lengths_Å": {"Mo165–N126": 2.1, "Cl168–Co86": 2.29, "Mo165–Cl168": 3.12, "N126–Co86": 3.36}, "height_of_its_Mo_above_the_undisturbed_layer's_highest_heavy_atom_Å": -2.1, "other_changes_among_the_surface's_own_bonds": "Co95–N113 formed", "bonded_neighbours_Å": {"Co86": "O66 1.93, O71 1.95, O70 1.95, Cl168 2.29", "N126": "H133 1.03, C127 1.43, Mo165 2.10, Co87 2.17", "Mo165": "O166 1.69, O167 1.80, N126 2.10, Cl169 2.31", "Cl168": "Co86 2.29"}, "bader_charges_e": {"Co86": 1.22, "N126": -1.25, "Mo165": 2.26, "Cl168": -0.67}, "moments_muB": {"cell": 0.0, "Co96": -2.63, "Co81": 2.56, "Co88": 2.55, "Co85": -2.54}, "gap_eV": {"r²SCAN+rVV10": 0.18, "HSE06-D3(BJ)": 1.04}, "dipole_e_Å": -0.92}, {"state": "the products on the surface", "energy_eV": -2.17, "lengths_Å": {"Mo165–N126": 2.19, "Cl168–Co86": 2.29, "Mo165–Cl168": 4.32, "N126–Co86": 3.45}, "height_of_its_Mo_above_the_undisturbed_layer's_highest_heavy_atom_Å": -2.3, "other_changes_among_the_surface's_own_bonds": "Co95–N113 formed", "bonded_neighbours_Å": {"Co86": "O66 1.94, O70 1.95, O71 1.95, Cl168 2.29", "N126": "H133 1.03, C127 1.42, Co87 2.03, Mo165 2.19", "Mo165": "O166 1.68, O167 1.79, N139 2.15, N126 2.19, Cl169 2.35", "Cl168": "Co86 2.29"}, "bader_charges_e": {"Co86": 1.23, "N126": -1.24, "Mo165": 2.39, "Cl168": -0.68}, "moments_muB": {"cell": 0.0, "Co96": -2.62, "Co82": -2.59, "Co93": 2.58, "Co84": -2.55}, "gap_eV": {"r²SCAN+rVV10": 0.02, "HSE06-D3(BJ)": 0.27}, "dipole_e_Å": -0.88}, {"state": "the surface without what leaves", "energy_eV": -0.68, "lengths_Å": {"Cl168–Co86": 2.43}, "other_changes_among_the_surface's_own_bonds": "Co82–O105 and Co87–O105 formed, and Co81–O105 and Co93–O105 parted", "bonded_neighbours_Å": {"Co86": "O70 1.96, O71 1.96, O66 1.97, Cl168 2.43", "Cl168": "Co81 2.38, Co86 2.43"}, "bader_charges_e": {"Co86": 1.25, "Cl168": -0.69}, "moments_muB": {"cell": 0.0, "Co96": -2.59, "Co93": 2.57, "Co88": 2.55, "Co87": -2.55}, "gap_eV": {"r²SCAN+rVV10": 0.9, "HSE06-D3(BJ)": 2.39}, "dipole_e_Å": -0.68}], "notes_on_the_results": {"doubts": ["Its saddle wasn't followed down to the reactants and the products.", "Its product is a lower form that another search met, perhaps at another place, and no path to that form was searched."]}}], "rates": {"celsius": [250, 400, 550], "gas_pressure_Pa": 10, "log10_collisions_with_a_site_per_second": [4.2, 4.2, 4.1], "the_whole_molecule": {"vibrations": "estimated", "entropy_of_adsorption_J_per_mol_K_at_400_C_and_1_bar": -187, "desorption": {"log10_prefactor_per_second_at_400_C": 17.7, "arrhenius_activation_energy_eV_at_400_C": {"r²SCAN+rVV10": 2.16, "rev-vdW-DF2": 1.92, "optB88-vdW": 2.11, "HSE06-D3(BJ)": 2.09}, "log10_rate_constant_per_second": {"r²SCAN+rVV10": [-3.1, 1.5, 4.5], "rev-vdW-DF2": [-0.8, 3.3, 5.9], "optB88-vdW": [-2.6, 1.9, 4.8], "HSE06-D3(BJ)": [-2.5, 2.1, 4.9], "spread": [2.3, 1.8, 1.4]}}, "log10_share_of_sites_taken_if_it_did_not_react": {"r²SCAN+rVV10": [0.0, 0.0, -0.5], "rev-vdW-DF2": [0.0, -0.1, -1.8], "optB88-vdW": [0.0, 0.0, -0.7], "HSE06-D3(BJ)": [0.0, 0.0, -0.9], "spread": [0.0, 0.1, 1.3]}}, "reactions": [{"equation": "MoO₂Cl₂ → MoO₂Cl* + Cl*"}, {"equation": "O–H* + MoO₂Cl₂ → O–MoO₂Cl* + HCl"}, {"equation": "[C₆H₆N]* + MoO₂Cl₂ → Cl* + [C₆H₆N]MoO₂Cl, where the inhibitor's group is in square brackets", "vibrations": "estimated", "over_its_transition_state_from_the_bound_molecule": {"log10_prefactor_per_second_at_400_C": 13.2, "arrhenius_activation_energy_eV_at_400_C": {"r²SCAN+rVV10": 0.53, "rev-vdW-DF2": 0.63, "optB88-vdW": 0.55, "HSE06-D3(BJ)": 0.65}, "log10_rate_constant_per_second": {"r²SCAN+rVV10": [8.1, 9.3, 10.0], "rev-vdW-DF2": [7.1, 8.5, 9.4], "optB88-vdW": [7.9, 9.1, 9.8], "HSE06-D3(BJ)": [7.0, 8.3, 9.2], "spread": [1.1, 1.0, 0.8]}}, "log10_reverse_rate_constant_per_second": {"r²SCAN+rVV10": [8.8, 9.8, 10.4], "rev-vdW-DF2": [10.5, 11.1, 11.5], "optB88-vdW": [10.7, 11.3, 11.6], "HSE06-D3(BJ)": [9.5, 10.3, 10.9], "spread": [1.9, 1.5, 1.2]}, "log10_chance_that_a_colliding_molecule_reacts_before_it_leaves": {"r²SCAN+rVV10": [0.0, 0.0, 0.0], "rev-vdW-DF2": [0.0, 0.0, 0.0], "optB88-vdW": [0.0, 0.0, 0.0], "HSE06-D3(BJ)": [0.0, 0.0, 0.0], "spread": [0.0, 0.0, 0.0]}, "log10_rate_per_site_per_second_if_it_were_the_only_reaction": {"r²SCAN+rVV10": [4.0, 4.2, 4.1], "rev-vdW-DF2": [4.2, 4.2, 4.1], "optB88-vdW": [2.5, 4.2, 4.1], "HSE06-D3(BJ)": [4.2, 4.2, 4.1], "spread": [1.7, 0.0, 0.0]}}]}}, "run_times": ["annealing of the layer with the learned potential PET-MAD and D3(BJ), 2 runs (164 to 175 atoms): 523 to 568 s each on 16 vCPUs (AMD EPYC).", "search for the precursor's poses on the layer with the learned potential PET-MAD and D3(BJ), 2 runs (169 to 180 atoms): 880 to 992 s each on 16 vCPUs (AMD EPYC).", "search for the precursor's reaction in the layer with the learned potential PET-MAD and D3(BJ), 6 runs (169 to 180 atoms): 2,601 to 3,629 s each on 16 vCPUs (AMD EPYC, Intel Xeon).", "r²SCAN+rVV10 relaxation of a molecule in the DFT code, with the learned potential PET-MAD choosing the steps, 3 runs (2 to 17 atoms): 15 to 41 s each on 8 vCPUs (AMD EPYC).", "r²SCAN+rVV10 single point of a molecule in the DFT code, with a search for lower electronic states, 3 runs (2 to 17 atoms): 16 to 213 s each on 8 vCPUs (AMD EPYC, Intel Xeon).", "r²SCAN+rVV10 relaxation, with the learned potential PET-MAD, given Zn for Co, choosing the steps, 22 runs (152 to 180 atoms): 400 to 4,474 s each on 16 vCPUs (AMD EPYC, Intel Xeon).", "anneals by molecular dynamics, and relaxations with a learned potential, and not DFT, 12 runs (169 to 180 atoms): 63 to 218 s each on one shared H100.", "r²SCAN+rVV10 single point, with a search for lower electronic states, 23 runs (152 to 180 atoms): 399 to 2,123 s each on 16 vCPUs (AMD EPYC, Intel Xeon).", "r²SCAN+rVV10 relaxation, with the learned potential PET-MAD, given Zn for Co, choosing the steps, 2 runs (164 to 175 atoms): 30 to 32 s each on one H200.", "r²SCAN+rVV10 search for a saddle in the DFT code, with the learned potential PET-MAD, given Zn for Co, choosing the steps, 11 runs (169 to 180 atoms): 841 to 5,590 s each on 16 vCPUs (AMD EPYC, Intel Xeon).", "r²SCAN+rVV10 held relaxation, with the learned potential PET-MAD, given Zn for Co, choosing the steps (180 atoms): 3,503 s on 16 vCPUs (Intel Xeon).", "rev-vdW-DF2 single point, with a search for lower electronic states, 5 runs (152 to 175 atoms): 235 to 1,109 s each on 16 vCPUs (AMD EPYC, Intel Xeon).", "optB88-vdW single point, with a search for lower electronic states, 5 runs (152 to 175 atoms): 132 to 1,043 s each on 16 vCPUs (AMD EPYC, Intel Xeon).", "HSE06-D3(BJ) single point, with a search for lower electronic states, 5 runs (152 to 175 atoms): 1,493 to 7,484 s each on 16 vCPUs (AMD EPYC, Intel Xeon).", "rev-vdW-DF2 single point of a molecule in the DFT code, with a search for lower electronic states, 3 runs (2 to 17 atoms): 15 to 46 s each on 8 vCPUs (AMD EPYC).", "optB88-vdW single point of a molecule in the DFT code, with a search for lower electronic states, 3 runs (2 to 17 atoms): 11 to 37 s each on 8 vCPUs (AMD EPYC).", "HSE06-D3(BJ) single point of a molecule in the DFT code, with a search for lower electronic states, 2 runs (2 to 5 atoms): 14 to 23 s each on 8 vCPUs (AMD EPYC).", "rev-vdW-DF2 single points on 9 structures in the DFT code, with a search for lower electronic states, 2 runs (169 to 180 atoms): 2,571 to 3,105 s each on 16 vCPUs (AMD EPYC).", "optB88-vdW single points on 9 structures in the DFT code, with a search for lower electronic states, 2 runs (169 to 180 atoms): 3,053 to 3,508 s each on 16 vCPUs (AMD EPYC).", "HSE06-D3(BJ) single points on 9 structures in the DFT code, with a search for lower electronic states, 2 runs (169 to 180 atoms): 23,689 to 58,928 s each on 16 vCPUs (AMD EPYC, Intel Xeon).", "r²SCAN+rVV10 force constants by finite differences in the DFT code, 2 runs (175 to 180 atoms): 1,832 to 3,363 s each on 16 vCPUs (AMD EPYC, Intel Xeon).", "r²SCAN+rVV10 force constants by finite differences in the DFT code (5 atoms): 143 s on 8 vCPUs (AMD EPYC).", "HSE06-D3(BJ) single point of a molecule in the DFT code, with a search for lower electronic states (17 atoms): 82 s on 16 vCPUs (Intel Xeon)."]}